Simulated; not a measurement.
{"formula": "Eu2(C4O4)2(C2O4)·4H2O", "space_group": "P2_1/c", "property": "refractive index and optical absorption", "method": {"name": "r²SCAN+rVV10 by independent particles, moved to HSE06's gap, without excitons, local fields, phonons or spin–orbit coupling", "program": "dft", "known_error": "Our tests don't cover a spectrum that fails its checks."}, "notes": ["Coordinates of k are in the reciprocal axes of the conventional cell.", "The remaining notes are on the crystal's structure and ground state.", "r²SCAN puts Eu's filled 4f levels too high, which narrows the gap of a compound of divalent Eu or closes it, and its volume can be 5% too small. It also binds trivalent Eu too weakly, by about 0.6 eV for each Eu atom beyond its usual error, in our test against measurement.", "Beside the open 4f shell of trivalent Ce, Eu or Yb, the gap in r²SCAN+rVV10 usually opens at the 4f levels, and was 4 to 8 times too narrow in our tests on five oxides.", "r²SCAN+rVV10 can choose the wrong magnetic order, or give one to a crystal that really has none."], "caution": "Some of these results are doubtful; see the notes after them.", "values": {"refractive_index_at_589_nm": null, "onset_of_direct_absorption_at_1_per_μm_eV": null}, "structure": {"cell": {"a": 9.633, "b": 9.622, "c": 9.932, "beta": 119.43}, "sites": [["Eu", "4e", 0.2327, 0.0579, 0.3681], ["H", "4e", -0.0171, 0.1292, 0.0436], ["H", "4e", 0.043, 0.7344, 0.3545], ["H", "4e", 0.1617, 0.1225, 0.8593], ["H", "4e", 0.2409, 0.1723, 0.0351], ["C", "4e", 0.0694, 0.0162, 0.5827], ["C", "4e", 0.2922, 0.6464, 0.6502], ["C", "4e", 0.3279, 0.7474, 0.0656], ["C", "4e", 0.4509, 0.6588, 0.7815], ["C", "4e", 0.4919, 0.7351, 0.2003], ["O", "4e", 0.0351, 0.0106, 0.6901], ["O", "4e", 0.0409, 0.1823, 0.1399], ["O", "4e", 0.1755, 0.5732, 0.63], ["O", "4e", 0.2022, 0.0443, 0.5971], ["O", "4e", 0.2054, 0.2018, 0.9296], ["O", "4e", 0.2486, 0.6907, 0.9371], ["O", "4e", 0.3874, 0.1642, 0.263], ["O", "4e", 0.4875, 0.1011, 0.5902]], "relaxed_in": "r²SCAN+rVV10", "starting_structure": "a measured one from the Crystallography Open Database"}, "ground_state": {"method": "r²SCAN+rVV10", "program": "dft", "energy_above_hull_meV_per_atom": 170, "magnetic_order": "ferromagnetic", "kind_of_order_is_decided_in_this_method": false}, "notes_on_the_results": {"notes": ["The unshifted direct gap is under 0.15 eV. The dipoles grow as one over that gap, and a shift doesn't shrink them, so the absorption near the edge can be far too high. So none of the figures in these notes is given as a value.", "Optical spectrum by independent particles, in the DFT code with r²SCAN+rVV10, without excitons, local fields, phonons or spin–orbit coupling. Every transition is moved up by 1.44 eV, which makes the least direct gap 1.57 eV, as in HSE06. That is also its band gap.", "The transition across r²SCAN+rVV10's least direct gap, at a point near k = (0.12, 0, −0.5), is weak: its Kane energy 2|p|²/m is 0.02 eV, as a mean over polarisations. Both ends of the gap are degenerate there, and the Kane energy is for one state at one end, summed over those at the other. If their numbers differ, that one state is at the end with fewer. No transition at that point up to 3.0 eV higher has a mean Kane energy of 1 eV. But absorption is strong just above that gap, from transitions at other k-points, so this one doesn't describe the edge, which is given no Kane energy.", "Averaged over polarisations, absorption reaches 1 per μm (10⁴ cm⁻¹) at 1.57 eV, which is at the band gap of 1.57 eV, and 10 per μm at 1.57 eV. At 589 nm (2.10 eV) it is 11 per μm.", "Up to 9 eV, the mean ε₂, smoothed by 0.1 eV, has 6 peaks, of which the lowest in energy and the most prominent are 11 at 1.7 eV, 7.5 at 5.4 eV, 1.1 at 6.9 eV and 3.3 at 8.8 eV.", "With the ions held, the mean permittivity is 4.50 in the static limit, for a long-wave index of 2.12 and a birefringence of 0.301. At 589 nm the mean refractive index is 0.84 (0.58 at 11° from a, 0.79 along b and 1.43 at 41° from c), with a birefringence of 0.852. That photon's energy lies above the direct gap, so the index there is the real part of a complex one, and can change fast with the wavelength. The mean index rises by 1.0359 from 656 to 486 nm, for an Abbe number of -0.1, which doesn't count, since the crystal absorbs at or near those wavelengths.", "Sunlight (AM1.5G) offers 26.6 mA/cm² above the band gap of 1.57 eV, of which a film 500 nm thick on a mirror, with no reflection at its front, absorbs 24.0. With only the radiative loss of a perfect absorber with that gap, the film's efficiency would be 28.0%.", "The shift exceeds the gap that it corrects, so the strength of the absorption near the edge is uncertain. In a magnet one shift for all transitions is crude, and those within an ion's own shell, which colour many such crystals, are missing. Local fields, which are strong in a molecule or a molecular ion, would lower the index most along its bonds, and can halve the birefringence. r²SCAN+rVV10 misplaces the f levels of Eu, so the transitions from or to them are unreliable.", "The remaining notes are on the crystal's structure and ground state.", "Its Eu has a moment of about 6 μB, which marks it as trivalent, or nearly so. The real trivalent ion has no moment in its ground state, since its orbital moment, which is left out here, cancels its spin. r²SCAN+rVV10 also puts its one empty majority-spin 4f level at or just above the Fermi level, which closes any real gap or makes it far too narrow.", "The magnetic order is undecided, since the lowest states are too close to rank with confidence."]}, "run_times": {"this_property": ["HSE06 single point with band energies (72 atoms, 8 k-points, bands at 9 k-points, spin-polarised): 1.9 min on 32 vCPUs (AMD EPYC).", "r²SCAN+rVV10 single point with independent-particle optics (72 atoms, 64 k-points, 423 bands, k·p interpolation between the k-points, spin-polarised): 4.4 min on 16 vCPUs (AMD EPYC).", "r²SCAN+rVV10 single point with independent-particle optics (72 atoms, 64 k-points, 1 k-point for the optics, 128 empty bands, spin-polarised): 9.5 min on 16 vCPUs (AMD EPYC).", "Together these used 4.8 vCPU-hours."]}}